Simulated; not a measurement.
{"material": "Mg₃La on GaN(000-1)", "family": "contacts to nitride semiconductors", "design": {"semiconductor": "GaN", "face": "(000-1)", "contact": "Mg3La"}, "name": "Mg₃La on GaN(000-1)", "semiconductor": "GaN", "semiconductor_face": "(000-1)", "contact": "Mg3La", "contact_structure": "relaxed from COD 1539226", "contact_space_group": "Fm-3m", "spin": "none, so any magnetic order is left out", "terminating_element": null, "segregated_element": null, "method": "Periodic cells of alternating semiconductor and contact, each with two interfaces and its own orientation of the contact, which takes the strain. The learned potential PET-MAD chose each cell's endings and arrangement. Our DFT code then relaxed all but the semiconductor's middle in r²SCAN (PAW, 480 eV). A barrier joins r²SCAN's Fermi level to the bulk's HSE06 band edges through the electrostatic potential in that middle, with spin–orbit coupling in the valence edge. It is the named face's, and the interface energy is the mean of that face's and the opposite one's. The interface energy is against the bulk semiconductor and the strained contact, whose strain energy is the learned potential's, at the chemical potentials given, which are in the middle of any range that is left free, and against the pure element for any added atoms. That with no reservoir has each cell at the potentials that favour it least, of those that the two crystals allow. A relaxation has settled once its forces are under 0.12 eV/Å and the next step promises under 0.03 eV, or once they are under 0.35 eV/Å and two steps have gained under 0.03 eV.", "check_against_measurements": {"summary": "This method failed its comparison with measurements on such contacts. Against published electron barriers of 13 contacts on GaN and AlN, it was 1.16 eV off (root mean square), though studies of n-type and p-type layers differ by more than that among themselves. Within one study, the difference between two contacts was 1.00 eV off, which is worse than the 0.42 eV of predicting none. AlGaN₂, BN, most compounds and interface energies are unchecked. That comparison came before the search was made to favour stoichiometric faces, and a rerun of most of its cases was still worse than predicting none. The calculated gaps of GaN and AlN are 3.15 and 5.61 eV, against a measured 3.43 (Liu et al., MRS Proceedings) and 6.02 (Physical Review B 82, 075208, 2010). So these values are this method's, and aren't known to be a real contact's.", "properties": {}}, "notes": ["on this polar face the barrier is rough, as the potential's slope in the semiconductor's middle is followed in a straight line to the face", "every interface is clean and at 0 K; the search lets the outer 3 to 4 Å of each crystal mix, which for a reactive metal can take up most or all of the contact, as that may be only 11 Å thick", "the search is short and can miss the lowest arrangement, and the barriers have no image lowering or band bending", "the k-mesh is shifted to leave out the zone's centre, so states at a band's very edge aren't sampled; a negative barrier means that the Fermi level lies in the band, and its size is rough", "VASP supplied the band edges' small steps from the k-mesh to the true extrema, and the spin–orbit shift", "in choosing the cells, any more or less N than a stoichiometric face has was priced at whichever end of the semiconductor's range of chemical potentials favours it least", "the search could add or remove outer atoms, so the element that meets the contact needn't be the one that usually ends this face"], "caution": "Some of these results are doubtful; see the notes after them.", "electron_barrier_eV": -0.63, "hole_barrier_eV": 3.78, "hse06_band_gap_eV": 3.15, "interface_energy_J_per_m2": -0.18, "interface_energy_with_no_reservoir_J_per_m2": 0.51, "values_are": "means over the cells", "cells_without_a_result": 0, "barrier_standard_error_eV": 0.27, "barrier_standard_error_is": "from the 0.27 eV by which such a contact's cells usually scatter", "chemical_potentials_against_the_elements_eV": {"Ga": -0.65, "N": -0.65, "Mg": -0.1, "La": -0.31}, "cells": [{"contact_face": "(111)", "contact_strains_percent": [4.1, 4.1], "area_angstrom2": 26.4, "formula": "Ga24La5Mg12N27", "electron_barrier_eV": -0.63, "hole_barrier_eV": 3.78, "interface_energy_J_per_m2": -0.18, "rough_electron_barrier_at_the_opposite_face_eV": 1.57, "k_mesh": [6, 6, 1], "largest_force_eV_per_angstrom": 0.098, "relaxation_settled": true, "thickest_mixed_layer_angstrom": 2.0, "contact_atoms": 17, "contact_atoms_over_3.6_angstrom_from_the_semiconductors": 7, "structure_from_the_learned_potential": {"lattice_angstrom": [[4.783, 2.761, 0.0], [-4.783, 2.761, 0.0], [3.199, -0.32, 38.186]], "species": ["Mg", "Mg", "La", "N", "Mg", "N", "La", "Ga", "N", "N", "Ga", "N", "Ga", "Ga", "Ga", "Ga", "N", "N", "N", "Ga", "Ga", "Ga", "N", "N", "N", "Ga", "Ga", "Ga", "N", "N", "N", "Ga", "Ga", "Ga", "N", "N", "N", "Ga", "Ga", "Ga", "N", "N", "N", "Ga", "Ga", "Ga", "N", "N", "N", "Ga", "Ga", "Ga", "N", "N", "N", "Mg", "Mg", "La", "N", "Mg", "Mg", "Mg", "La", "Mg", "Mg", "Mg", "La", "Mg"], "cartesian_positions_angstrom": [[1.842, 1.938, -13.864], [-1.501, 1.733, -13.685], [0.167, 4.431, -12.245], [2.387, 3.26, -12.265], [-2.875, 4.468, -10.893], [-0.971, 3.84, -10.379], [-1.408, 1.494, -10.229], [-0.284, 3.696, -8.555], [1.381, 2.626, -8.99], [-0.247, -0.107, -7.597], [1.339, 0.657, -8.473], [-1.79, 2.621, -7.642], [2.577, 3.302, -7.523], [-1.615, 2.764, -5.586], [-0.012, -0.025, -5.548], [1.596, 2.765, -5.47], [-3.204, 3.658, -4.903], [3.239, 3.716, -4.835], [-0.03, 3.673, -4.9], [-3.188, 3.682, -2.917], [3.188, 3.682, -2.917], [0.0, 3.682, -2.917], [-1.594, 2.761, -2.277], [0.0, 0.0, -2.277], [1.594, 2.761, -2.277], [-1.594, 2.761, -0.32], [0.0, 0.0, -0.32], [1.594, 2.761, -0.32], [-3.188, 3.682, 0.32], [3.188, 3.682, 0.32], [0.0, 3.682, 0.32], [-3.188, 3.682, 2.277], [3.188, 3.682, 2.277], [0.0, 3.682, 2.277], [-1.594, 2.761, 2.917], [0.0, 0.0, 2.917], [1.594, 2.761, 2.917], [-1.593, 2.764, 4.853], [0.001, 0.004, 4.853], [1.596, 2.765, 4.855], [-3.187, 3.683, 5.517], [3.189, 3.685, 5.52], [0.0, 3.686, 5.518], [-3.185, 3.68, 7.441], [-0.003, 3.693, 7.442], [-1.592, 0.927, 7.445], [1.588, 2.761, 8.107], [-1.588, 2.765, 8.124], [0.002, 0.011, 8.125], [1.556, 2.739, 10.008], [-1.553, 2.75, 10.038], [-0.006, 0.051, 10.04], [-0.001, 3.72, 10.818], [3.162, 3.676, 10.805], [-3.162, 3.668, 10.823], [1.571, 4.509, 12.156], [3.088, 1.879, 12.214], [-0.044, 1.836, 13.222], [1.956, 3.004, 13.555], [1.339, 4.452, 14.961], [2.914, 1.905, 15.088], [-0.852, 2.443, 16.695], [-4.172, 2.605, 18.109], [2.193, 2.636, 17.968], [-0.979, 2.61, 19.684], [-4.158, 2.637, 21.492], [2.198, 2.61, 21.403], [-1.051, 2.458, 22.638]]}, "structure_relaxed_in_r2scan": {"lattice_angstrom": [[4.783, 2.761, 0.0], [-4.783, 2.761, 0.0], [3.224, -0.31, 38.228]], "species": ["Mg", "Mg", "La", "N", "Mg", "N", "La", "Ga", "N", "N", "Ga", "N", "Ga", "Ga", "Ga", "Ga", "N", "N", "N", "Ga", "Ga", "Ga", "N", "N", "N", "Ga", "Ga", "Ga", "N", "N", "N", "Ga", "Ga", "Ga", "N", "N", "N", "Ga", "Ga", "Ga", "N", "N", "N", "Ga", "Ga", "Ga", "N", "N", "N", "Ga", "Ga", "Ga", "N", "N", "N", "Mg", "Mg", "La", "N", "Mg", "Mg", "Mg", "La", "Mg", "Mg", "Mg", "La", "Mg"], "cartesian_positions_angstrom": [[1.815, 1.962, -13.821], [-1.514, 1.731, -13.69], [0.184, 4.424, -12.217], [2.394, 3.293, -12.242], [-2.863, 4.477, -10.873], [-0.96, 3.834, -10.373], [-1.395, 1.477, -10.213], [-0.265, 3.704, -8.537], [1.426, 2.693, -9.013], [-0.252, -0.088, -7.58], [1.353, 0.672, -8.472], [-1.783, 2.617, -7.623], [2.582, 3.31, -7.521], [-1.62, 2.758, -5.584], [-0.018, -0.024, -5.551], [1.592, 2.761, -5.477], [-3.206, 3.654, -4.888], [3.234, 3.712, -4.818], [-0.034, 3.674, -4.885], [-3.188, 3.682, -2.917], [3.188, 3.682, -2.917], [0.0, 3.682, -2.917], [-1.594, 2.761, -2.277], [0.0, 0.0, -2.277], [1.594, 2.761, -2.277], [-1.594, 2.761, -0.32], [0.0, 0.0, -0.32], [1.594, 2.761, -0.32], [-3.188, 3.682, 0.32], [3.188, 3.682, 0.32], [0.0, 3.682, 0.32], [-3.188, 3.682, 2.277], [3.188, 3.682, 2.277], [0.0, 3.682, 2.277], [-1.594, 2.761, 2.917], [0.0, 0.0, 2.917], [1.594, 2.761, 2.917], [-1.591, 2.762, 4.857], [0.003, 0.001, 4.856], [1.596, 2.762, 4.859], [-3.185, 3.681, 5.513], [3.192, 3.683, 5.511], [0.002, 3.685, 5.513], [-3.181, 3.678, 7.451], [0.002, 3.689, 7.452], [-1.588, 0.923, 7.448], [1.597, 2.761, 8.087], [-1.584, 2.76, 8.11], [0.004, 0.008, 8.111], [1.564, 2.736, 10.015], [-1.556, 2.743, 10.05], [-0.004, 0.04, 10.052], [0.011, 3.707, 10.778], [3.161, 3.668, 10.789], [-3.158, 3.672, 10.784], [1.549, 4.502, 12.203], [3.072, 1.86, 12.268], [-0.035, 1.841, 13.3], [1.912, 2.98, 13.577], [1.316, 4.472, 14.974], [2.879, 1.926, 15.124], [-0.875, 2.474, 16.747], [-4.148, 2.605, 18.14], [2.218, 2.626, 18.035], [-0.982, 2.595, 19.722], [-4.196, 2.622, 21.532], [2.177, 2.599, 21.469], [-1.037, 2.5, 22.65]]}}], "notes_on_the_results": {"notes": ["in cell 1 one or more of the contact's atoms have at least four N neighbours, as in their nitride, which the mixed layer's thickness can miss; the barrier is that of this reacted interface", "in cell 1 the two interfaces together hold much more N than the semiconductor's formula gives, as the search could add and remove atoms; a real contact with less N to draw on could have another barrier", "at electron barriers under 0.29 eV the Fermi level is inside r²SCAN's own conduction band, whose electrons may hold the barrier up", "in its cell the two crystals have mixed, so the interface isn't abrupt: the barrier there is that of the mixed layer found, and not of the contact's own crystal and face, and the interface energy includes the heat of that reaction, as far as this thin cell and short search let it go", "the search could add or remove atoms at the chemical potentials given, as if from a reservoir, and the interface energy includes what that gained; had the two crystals been their only source, with pure elements left over, the same cells would give 0.51 J/m², or less if those elements reacted in turn"]}, "run_times": ["structure search with the learned potential PET-MAD (68 atoms): 322 s on 16 vCPUs (AMD EPYC).", "r²SCAN relaxation in our DFT code (68 atoms): 109 s on 16 vCPUs (AMD EPYC).", "r²SCAN single point in our DFT code (68 atoms): 148 s on 16 vCPUs (AMD EPYC)."]}